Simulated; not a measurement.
{"formula": "RbZnAlAs2", "space_group": "Cmme", "property": "relaxed structure and formation energy", "method": {"name": "r²SCAN+rVV10", "program": "dft"}, "notes": ["A learned potential took the relaxation's first steps, and DFT finished it. No distortion of lower symmetry was looked for, except any that an order of spins or orbitals brings, so the crystal may be unstable against one.", "The hull is built from a list of measured and predicted phases of these elements, in the same method. Most of those were relaxed by a learned potential and then loosely by DFT, which in a few left the potential's cell as it was.", "The formation energy is relative to bcc Rb, hcp Zn, fcc Al and grey As.", "Our list of phases has no other structure of this formula, so none was compared.", "The gap in r²SCAN+rVV10 is typically 20 to 30% too narrow, by our tests."], "values": {"formation_energy_eV_per_atom": -0.538, "energy_above_hull_meV_per_atom": 46, "cohesive_energy_eV_per_atom": 3.01, "band_gap_eV": 1.31, "gap_is_direct": false, "least_direct_gap_eV": 1.33, "density_g_per_cm3": 4.1, "volume_Å3_per_atom": 26.56, "magnetic_order": "none", "dimensions_of_bonding": 3, "is_polar": false, "nearest_neighbours_Å": {"Zn–As": 2.31, "Al–As": 2.51, "Rb–As": 3.57}, "neighbours": {"Rb": "8 As (2 at 3.57, 4 at 3.69 and 2 at 3.81 Å) [RbAs₈ cube]", "Zn": "2 As at 2.31 Å (180° apart)", "Al": "4 As at 2.51 Å and 2 Al at 3.03 Å [AlAs₄ tetrahedron, angles 105 to 117°]", "As": "1 Zn at 2.31 Å, 2 Al at 2.51 Å and 4 Rb (1 at 3.57, 2 at 3.69 and 1 at 3.81 Å)"}, "shortest_distances_of_other_pairs_Å": {"Zn–Zn": 3.03, "Zn–Al": 3.4, "Rb–Zn": 3.87}, "lowest_mixture_of_other_formulas": [{"formula": "RbZnAs", "space_group": "P6_3/mmc", "share_of_atoms": 0.6, "formation_energy_eV_per_atom": -0.569, "structure_is_by_analogy": true}, {"formula": "AlAs", "space_group": "F-43m", "share_of_atoms": 0.4, "formation_energy_eV_per_atom": -0.608, "structure_is_from": "the Materials Project"}], "energy_above_that_mixture_meV_per_atom": 46}, "structure": {"cell": {"a": 6.069, "b": 14.369, "c": 6.093}, "sites": [["Rb", "4g", 0, 0.25, 0.2371], ["Zn", "4c", 0, 0, 0], ["Al", "4b", 0.25, 0, 0.5], ["As", "8m", 0, 0.1052, 0.7134]], "relaxed_in": "r²SCAN+rVV10", "before_relaxation": {"source": "a calculated one from the Alexandria database", "space_group": "Cmme", "cell": {"a": 6.184, "b": 14.737, "c": 6.199}, "sites": [["Rb", "4g", 0, 0.25, 0.2394], ["Zn", "4c", 0, 0, 0], ["Al", "4b", 0.25, 0, 0.5], ["As", "8m", 0, 0.1035, 0.7111]]}}, "notes_on_the_results": {"notes": ["Through its 4 As, Al shares edges with 2 Al. That count leaves out Rb and Zn.", "No moments survive from a start with parallel spins.", "The band gap is indirect, from Γ to the zone-boundary point k = (0, 1, 0). The least direct gap lies at the zone-boundary point k = (0, 1, 0). Here k is in the reciprocal axes of the conventional cell."], "on_the_method": {"known_error": "On compounds with a large volume per atom in our tests, it missed measured formation enthalpies by 0.06 eV per atom and volumes by 1.7% on average. Its competing phases and elements may have used any of our builds. Put on one zero, their energies agreed within 0.13 meV per atom in nine of ten, but about one magnetic run in fifty ended in another state."}}, "run_times": {"relaxation_and_ground_state": ["The learned potential PET-MAD, first guess at the structure, which DFT may not use (10 atoms): 19 s on 4 vCPUs (AMD EPYC).", "r²SCAN+rVV10 single point, 2 runs (10 atoms): 19 s (144 k-points) and 20 s (36 k-points, spin-polarised) on 4 vCPUs (Intel Xeon).", "r²SCAN+rVV10 relaxation (10 atoms, 36 k-points, 5 steps): 21 s on 4 vCPUs (Intel Xeon).", "r²SCAN+rVV10 single point with band energies (10 atoms, 36 k-points, bands at 63 k-points): 11 s on 16 vCPUs (Intel Xeon).", "r²SCAN+rVV10 single point with band energies, 5 runs (10 atoms, 36 k-points): from 6 s to 12 s (both of those: bands at 7 k-points) on 4 vCPUs, summing to 43 s.", "Together these used 11 vCPU-minutes."]}}